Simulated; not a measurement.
{"formula": "PbTaSe2", "space_group": "P-6m2", "property": "sound speeds, the Debye temperature, and rough estimates of the thermal conductivity", "method": {"name": "Christoffel's equation for sound, starting from the crystal as relaxed in BLYP", "program": "dft", "run_in": "BLYP", "by_quantity": ["Debye temperature, longitudinal speed of sound, transverse speed of sound: BLYP, from the elastic constants"], "in_general": "The elastic constants, from strained cells in the ground state's own method, give the speeds and the Debye temperature. Cahill's model gives the conductivity of a glass, and Slack's formula a rough one for the crystal, with no scattering calculated and the anharmonicity guessed from Poisson's ratio. In our test on 51 measured crystals, with r²SCAN's elastic constants, Slack's was typically off by a factor of 2.6, either way. The ground state's own program gives the stresses. Our own scripts fit the elastic constants to them, and apply the published formulas."}, "structure": {"cell": {"a": 3.571, "c": 9.697}, "sites": [["Pb", "1a", 0, 0, 0], ["Ta", "1d", "1/3", "2/3", 0.5], ["Se", "2g", 0, 0, 0.329]], "relaxed_in": "BLYP", "starting_structure": "a measured one from the Crystallography Open Database"}, "values": {"longitudinal_sound_speed_of_a_polycrystal_in_km/s": 3.06, "shear_sound_speed_of_a_polycrystal_in_km/s": 1.65, "Debye_mean_of_the_sound_speeds_in_km/s": 1.77, "highest_sound_speed_in_any_direction_in_km/s": 3.54, "lowest_sound_speed_in_any_direction_in_km/s": 1.09, "acoustic_impedance_of_a_polycrystal_in_MRayl": 25.9, "Debye_temperature_from_the_elastic_constants_in_K": 176, "least_lattice_thermal_conductivity_at_300_K_by_Cahill's_model_in_W/(m_K)": 0.38, "lattice_thermal_conductivity_at_300_K_by_Slack's_formula_in_W/(m_K)": null}, "notes_on_the_results": {"notes": ["Sound, from the elastic constants by the DFT code's BLYP: in a polycrystal 3.06 km/s lengthwise and 1.65 in shear, from a bulk modulus of 48.7 GPa, a shear modulus of 23.0 GPa and a density of 8.47 g/cm³. Its acoustic impedance is 25.9 MRayl.", "The three waves' speeds in km/s are 3.54, 2.07 and 1.09 along a; 3.43, 1.09 and 1.09 along c. Over all directions they range from 1.09 to 3.54.", "Debye temperature: 176 K, from a mean speed of 1.77 km/s, which is over the single crystal's directions and weights the slowest waves most.", "Cahill's model gives 0.38 W/(m K) at 300 K for the conductivity that its lattice would have as a glass, which is roughly the least that it could have.", "In BLYP it is a metal, whose electrons carry and scatter heat, so Slack's estimate is left out."]}, "run_times": {"this_calculation": ["BLYP relaxation in a fixed cell for the elastic constants, 4 runs (4 atoms, 3,528 k-points): from 13 s (4 steps) to 2.6 min (5 steps) on 16 vCPUs, summing to 4.0 min."]}}